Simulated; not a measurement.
{"material": "P3₁21 GeO₂(10-10) on I4₁/amd Mo₂N(101)", "what": "A dielectric film's permittivity, and the inverse capacitance of its ideal interface, calculated in r²SCAN+rVV10", "check_against_measurements": "The interface capacitance from this method failed its check against measurements, so it is only an ideal, abrupt interface's and shouldn't be taken for a real device's. On six measured capacitors it did worse than guessing, being about 60 m²/F too low for two of amorphous Al₂O₃, for which sapphire stood in, and from 7 too low to 9 too high for the others. The permittivities were far better than guessing, but also missed the bars that were set beforehand: the static one through a few crystals with soft modes, and the electronic one narrowly.", "cell": {"method": "Both lattices are from r²SCAN+rVV10 in VASP, and the electrode is strained to fit the film. This is the pair's smallest fit, whose faces needn't be those that would grow. The learned potential PET-MAD, with D3's dispersion, relaxed 120 placings and chose the endings and how the two lie. r²SCAN+rVV10 in our DFT code then relaxed the stack to 0.01 eV/Å, within any symmetry that it nearly had, and with the electrode's last 3 Å held where that potential left it. The DFT runs have no spin. It wasn't searched for unstable modes, and nothing tests whether the two would react.", "film": {"bulk_lattice_lengths_A": [4.927, 4.927, 5.651], "atoms": 90, "thickness_between_outer_atoms_A": 19.9, "plane_at_the_interface_before_relaxing": "4 O"}, "electrode": {"bulk_lattice_lengths_A": [4.255, 4.255, 7.913], "atoms": 54, "thickness_between_outer_atoms_A": 10.4, "plane_at_the_interface_before_relaxing": "3 Mo", "strain_in_the_plane": "+0.8% and −3.6%"}, "shortest_distance_across": "1.99 Å, from the electrode's Mo to the film's O"}, "definitions": "The permittivity is along the film's normal. For a film of thickness t, 1/C per area is t/(ε ε₀) plus this one interface's inverse capacitance, and a capacitor's other interface adds its own. t counts from where the film would begin if all its atoms had the density of its middle, and each Å by which that plane is moved into the film adds 11.29/ε m²/F. A negative value only means that the film acts thinner than t. The added oxide thickness is the same quantity in Å of SiO₂. The electrode's imperfect screening is included. A small part of that, the Fermi level's rise within its bands, was worked out from its levels outside the program. Here t counts from 0.55 Å above the electrode's highest atom. Our DFT code's own output counts t from the input's dielectric_boundary, midway between the two sides, and lacks that small part, so it prints another value.", "with_relaxed_ions": {"method": "r²SCAN+rVV10, on 5×3 k-points with 0.15 eV of Gaussian smearing. A charged sheet over the film draws in 3×10¹² holes per cm², and the values come from a straight line through the potential's change in the film. The ions relax in its field, at 0 K, with the film free along its normal and in shear but clamped in its plane. Constant forces cancel those that the first relaxation left. Electrons were tried first, with frozen ions, and gave no value.", "program": "Our DFT code (PAW, 500 eV)", "known_error": "The permittivity was a median of 4% from measurements at room temperature, on 39 crystals, but four of the five measured above 30 came out 18 to 110% too high. The inverse capacitance failed its check, and in trials on about 40 stacks a thicker film, a tighter relaxation or an electrode's finer k-mesh moved it by up to 0.8 m²/F, but for one that then fell into another structure.", "errors_from_the_lines_bend_and_any_leak_alone": {"permittivity": 0.05, "inverse_capacitance_m2_per_F": 0.1}, "static_permittivity": 6.46, "inverse_interface_capacitance_m2_per_F": -2.1, "added_oxide_thickness_A": -0.7}, "with_frozen_ions": {"method": "r²SCAN+rVV10, on 5×3 k-points with 0.15 eV of Gaussian smearing. A charged sheet over the film draws in 3×10¹² holes per cm², and the values come from a straight line through the potential's change in the film. The ions are frozen. Electrons were tried first, with frozen ions, and gave no value.", "program": "Our DFT code (PAW, 500 eV)", "known_error": "The permittivity was 5% too high on average, against 36 measured crystals. This inverse capacitance wasn't compared with measurements. A k-mesh twice as fine moved it by up to 0.3 m²/F on ten electrodes. VASP repeated it within 0.5 on five of the six stacks that had a value in both codes.", "warnings": ["Some of these results are doubtful; see the notes after them."], "errors_from_the_lines_bend_and_any_leak_alone": {"permittivity": 0.04, "inverse_capacitance_m2_per_F": 0.5}, "electronic_permittivity": 3.02, "inverse_interface_capacitance_m2_per_F": -4.7, "added_oxide_thickness_A": -1.6, "notes_on_the_results": {"warnings": ["The gate stack's results may be inaccurate because the permittivity varies by 1.3% near the middle of the film. Use a thicker film of one material."]}}, "bulk_crystal": {"method": "The dielectric response of the film's bulk crystal in r²SCAN+rVV10, along the film's normal, at 0 K and in a fixed cell", "program": "our DFT code", "known_error": "Against measurements, the electronic value was 5% too high on average (41 crystals). The static one was a median of 5% off (43), but up to 60% too high where a mode is soft, and over three times too high in rutile.", "pressure_at_this_lattice_GPa": -0.1, "static_permittivity": 6.02, "electronic_permittivity": 2.99}, "structure": {"about": "As relaxed above. The first 90 atoms are the film's.", "cell_in_the_plane_A": [[4.927, 0.0], [0.0, 11.301]], "symbols": "O Ge O O O Ge Ge O O O Ge O O O Ge Ge O O O Ge O O O Ge Ge O O O Ge O O O Ge Ge O O O Ge O O O Ge Ge O O O Ge O O O Ge Ge O O O Ge O O O Ge Ge O O O Ge O O O Ge Ge O O O Ge O O O Ge Ge O O O Ge O O O Ge Ge O O Mo N N Mo Mo Mo Mo N N Mo Mo Mo Mo N N Mo Mo Mo Mo N N Mo Mo Mo Mo N N Mo Mo Mo Mo N N Mo Mo Mo Mo N N Mo Mo Mo Mo N N Mo Mo Mo Mo N N Mo Mo Mo", "positions_A": "3.24 0.40 37.17; 3.92 1.75 36.29; 3.76 3.23 37.19; 0.65 1.32 35.92; 1.49 4.28 35.79; 3.14 4.56 36.25; 0.69 11.18 34.88; 3.98 4.92 34.73; 3.22 2.15 34.74; 1.36 0.38 33.37; 2.43 1.78 33.25; 1.54 3.24 32.89; 3.56 1.34 31.99; 4.23 4.24 31.56; 0.95 3.74 31.33; 3.41 -0.02 30.89; 1.78 5.10 30.60; 1.13 2.33 30.31; 4.02 0.49 29.35; 0.11 1.86 28.98; 4.05 3.27 28.62; 1.15 1.37 27.67; 1.75 4.22 27.29; 3.41 3.76 27.08; 0.99 -0.03 26.62; 4.21 5.16 26.40; 3.61 2.38 26.03; 1.63 0.46 25.08; 2.60 1.87 24.71; 1.57 3.20 24.25; 3.66 1.42 23.40; 4.26 4.19 23.03; 0.96 3.68 22.68; 3.43 0.02 22.39; 1.79 5.10 22.08; 1.14 2.36 21.53; 4.00 0.49 20.81; -0.01 1.88 20.29; 3.90 3.30 20.11; 0.60 1.40 18.70; 1.84 4.64 18.71; 3.52 4.14 18.64; 0.36 10.97 18.00; 4.37 5.64 18.15; 3.74 3.07 17.27; 3.24 6.05 37.17; 3.92 7.40 36.29; 3.76 8.88 37.19; 0.65 6.97 35.92; 1.49 9.93 35.79; 3.14 10.21 36.25; 0.68 5.53 34.88; 3.99 10.57 34.73; 3.22 7.81 34.74; 1.36 6.03 33.37; 2.42 7.43 33.25; 1.54 8.89 32.90; 3.56 6.99 32.00; 4.23 9.89 31.55; 0.95 9.40 31.33; 3.41 5.63 30.90; 1.77 10.76 30.61; 1.14 7.98 30.32; 4.03 6.15 29.35; 0.13 7.51 28.98; 4.08 8.91 28.61; 1.16 7.01 27.68; 1.80 9.89 27.31; 3.45 9.39 27.06; 0.95 5.63 26.62; 4.26 10.78 26.38; 3.63 7.99 26.02; 1.58 6.11 25.07; 2.58 7.50 24.72; 1.59 8.91 24.41; 3.58 7.00 23.38; 4.23 9.95 23.12; 0.95 9.45 22.89; 3.44 5.58 22.37; 1.77 10.83 22.20; 1.03 8.06 21.84; 4.17 6.02 20.84; 0.02 7.55 20.53; 3.61 8.67 20.33; 1.25 7.36 19.27; 1.06 10.02 19.40; 2.56 9.22 19.07; 1.33 6.14 17.88; 3.48 10.63 18.29; 2.65 8.52 17.43; 4.10 3.88 6.24; 3.27 5.76 6.00; 0.88 4.64 6.86; 4.90 6.49 7.05; 2.44 5.38 7.90; 4.81 4.19 8.78; 0.55 6.75 9.72; 1.56 4.95 9.80; 3.89 3.78 10.73; 3.27 5.75 10.73; 0.69 4.55 11.70; 1.26 7.08 12.51; 3.78 6.02 13.47; 4.64 4.12 13.54; 0.55 6.72 14.62; 1.42 4.80 14.44; 3.64 3.81 15.28; 4.22 6.20 16.16; 0.81 0.11 6.24; 4.91 2.00 6.00; 2.53 0.88 6.86; 1.61 2.72 7.05; 4.08 1.61 7.90; 1.52 0.42 8.78; 2.21 2.99 9.72; 3.19 1.18 9.81; 0.60 0.02 10.69; 4.92 1.98 10.73; 2.31 0.78 11.72; 2.96 3.32 12.54; 0.62 2.25 13.51; 1.33 0.33 13.58; 1.81 2.80 15.26; 3.01 1.22 14.46; 0.57 11.08 15.51; 0.41 2.11 16.36; 2.46 7.65 6.24; 1.63 9.53 6.00; 4.17 8.41 6.86; 3.26 10.26 7.05; 0.80 9.14 7.90; 3.17 7.95 8.78; 3.83 10.52 9.74; 4.83 8.71 9.82; 2.23 7.53 10.70; 1.60 9.51 10.74; 3.92 8.34 11.68; 4.59 10.90 12.55; 2.08 9.70 13.43; 2.81 7.82 13.64; 3.71 10.55 14.44; 4.58 8.57 14.37; 2.19 7.47 15.70; 3.01 10.09 16.25"}, "run_times": ["structure search with the learned potential PET-MAD and D3 (144 atoms): 621 s on 16 vCPUs (Intel Xeon).", "r²SCAN+rVV10 relaxation of the stack in our DFT code (144 atoms): 529 s on 32 vCPUs (AMD EPYC).", "r²SCAN+rVV10 gating of the stack with frozen ions in our DFT code, 2 runs (144 atoms): 490 to 527 s each on 32 vCPUs (AMD EPYC).", "r²SCAN+rVV10 gating of the stack with relaxed ions in our DFT code (144 atoms): 2,251 s on 60 vCPUs (Intel Xeon).", "r²SCAN+rVV10 dielectric response of the bulk crystal in our DFT code (9 atoms): 50 s on 16 vCPUs (AMD EPYC)."]}